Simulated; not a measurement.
{"material": "amorphous SiO₂/largely crystalline HfO₂ with an oxide layer of 75% Nb and 25% Y", "family": "dipole layers between amorphous silica and largely crystalline hafnia", "design": {"dopant": "Y", "codopant": "Nb", "share": 75}, "added_cations_1e14_per_cm2": {"Nb": 5.44, "Y": 1.81}, "method": "Learned potentials made this structure. NEP89 quenched the two films, and PET-MAD relaxed them, and then, with every mass set to 25 u, melted the middle of the stack at 5000 K, held it at 3200 K for 4.5 ps, cooled it to 1400 K in 9 ps and then to 100 K, and relaxed it. r²SCAN at 500 eV (PAW, Γ point, dipole correction) then relaxed it for up to 12 steps, towards 0.12 eV/Å. Atoms tagged 0 stayed where the potentials put them, and those tagged 2 moved as one body. The undoped stacks' and crystalline oxides' values were calculated beforehand in the DFT code, with the same PAW files. A threshold shift is the vacuum step of a blank, which is the same stack with a layer of HfO₂, less this stack's.", "check_against_measurements": "This method missed its check: for six elements, differences between mean shifts were 0.32 V off, where 0.25 was allowed and predicting no change gives 0.44. That supports a large change's direction, and not its size. The other quantities are unchecked. No measured shift was compared for Nb. Measured with Y alone, in other stacks: −0.14 V for 0.1 nm of its oxide, and −0.22 V for 0.7 nm (Zheng et al., IEEE Transactions on Electron Devices, 2022).", "limits": "There is no silicon channel, gate metal or fixed charge, and the layer was put at the interface by hand. The potentials have no explicit long-range electrostatics. PET-MAD's energies favour large dipoles more than r²SCAN's do, so it probably exaggerates differences between layers. The slab's free faces can set its gap. The melt's height is fixed by an assumed volume for each oxide, which the added thickness mostly repeats.", "note": "This is one small glass. Its step scatters from glass to glass by 0.6 to 1.2 V, depending on the layer, so only the mean of many is a prediction. A state's shares are as the DFT code divides it among the atoms, and another division would give other shares.", "zero_of_the_shifts": "The blank only adds HfO₂ to HfO₂, which should shift nothing, yet its vacuum step lies 0.26 ± 0.05 V from that of the stack with no layer, for an unknown cause. So the zero of these shifts is unsure by about that much, and those from the blank were mostly more negative than the measured ones. This layer's mean shift is negative from the blank and positive from the stack with no layer, so the calculation doesn't show which way it moves a threshold.", "threshold_shift_of_all_cells_V": {"mean": -0.268, "standard_error": 0.062, "cells": 126, "mean_from_the_stack_with_no_layer": 0.007}, "r2SCAN": {"vacuum_step_hafnia_less_silica_eV": -1.139, "slab_gap_eV": 2.911, "highest_filled_state_shares": {"Si": 0.0, "O": 0.94, "Hf": 0.03, "Nb": 0.02, "Y": 0.0}, "lowest_empty_state_shares": {"Si": 0.01, "O": 0.29, "Hf": 0.02, "Nb": 0.67, "Y": 0.0}, "threshold_shift_V": -0.128, "largest_force_left_eV_per_angstrom": 0.478, "dopants": {"Nb": {"effective_coordination_number": 5.03, "oxygen_bond_angstrom": 1.953, "share_of_its_oxygens_on_Si": 0.25, "share_of_its_oxygens_on_Hf": 0.69}, "Y": {"effective_coordination_number": 4.97, "oxygen_bond_angstrom": 2.242, "share_of_its_oxygens_on_Si": 0.6, "share_of_its_oxygens_on_Hf": 0.2}}, "Si_O_Si_bridges": 42, "oxygens_on_one_Si": 12, "O_O_bonds": 0}, "structure_from_the_learned_potentials": {"cell_angstrom": [10.5, 10.5, 30.0], "elements": "Si O Si O O O O O O Si O O Si O O O Si O O O Si O O O Si O O O O O Si O Si Si Si Si Si Si O O O O O Si Si O O O Si O O Si O Si Si O O Si O Si O O O O Si O O O O O Si O O O O Hf O O O O Hf O O Hf O Hf Hf O O O O O Hf O Hf O Hf O Hf Hf Hf O Hf O Hf O Hf O Hf O O Hf O O Hf O Hf O O O O O O Hf Hf Hf Hf O O O O Hf O O O O O O O O O Hf O O Nb Y O O Nb O Nb Y O Nb O O O Nb O O O O O O O O O O Nb O", "tags": "11010110011110111000000011111010111100011100100100101001100110111001000112222112122212121111211211121212221122211211221112111221122222221111221211111111111111111111111111", "positions_angstrom": [[1.115, 5.486, 12.66], [0.153, 1.197, 11.935], [9.562, 9.841, 6.714], [9.92, 9.974, 13.961], [8.583, 8.67, 6.106], [1.666, 8.684, 15.681], [2.056, 0.673, 16.66], [3.155, 3.699, 8.269], [9.185, 4.072, 6.009], [3.9, 5.341, 11.653], [3.133, 8.729, 10.542], [9.47, 1.786, 9.703], [7.182, 7.758, 9.978], [2.905, 9.26, 8.002], [1.291, 0.064, 9.885], [6.309, 0.53, 10.891], [2.748, 9.91, 9.492], [1.441, 1.63, 7.705], [7.373, 2.01, 6.189], [2.531, 6.176, 7.719], [7.741, 3.559, 6.64], [5.068, 5.57, 7.999], [2.299, 7.861, 5.778], [6.284, 1.317, 8.46], [5.35, 1.213, 9.788], [1.374, 2.698, 9.996], [8.151, 6.536, 10.366], [5.279, 4.584, 12.003], [0.828, 1.367, 14.498], [8.574, 0.166, 7.731], [5.206, 7.078, 16.084], [7.752, 3.458, 8.296], [4.44, 8.092, 11.256], [8.504, 3.121, 9.717], [5.985, 3.146, 11.696], [6.575, 9.869, 11.957], [7.122, 0.737, 7.204], [2.515, 6.272, 6.101], [0.587, 4.054, 7.724], [4.944, 2.579, 10.563], [7.126, 10.292, 13.416], [3.523, 5.507, 10.106], [2.121, 0.061, 5.801], [1.067, 1.28, 6.136], [9.093, 5.53, 11.233], [4.037, 5.784, 5.624], [10.129, 0.573, 5.801], [3.948, 0.493, 9.519], [3.575, 5.255, 8.553], [0.416, 9.106, 7.226], [8.455, 5.144, 12.646], [7.108, 8.424, 6.805], [9.439, 4.343, 10.18], [5.492, 5.781, 6.438], [1.964, 9.177, 6.676], [5.568, 7.593, 10.174], [5.142, 9.165, 12.231], [1.657, 3.068, 8.441], [7.347, 8.009, 8.364], [0.435, 1.399, 10.367], [7.392, 3.09, 10.902], [6.373, 9.893, 6.645], [4.052, 6.849, 12.195], [2.563, 4.687, 12.326], [10.121, 1.04, 13.45], [0.985, 2.749, 5.427], [1.237, 5.369, 5.553], [7.591, 8.874, 11.13], [6.233, 7.219, 6.172], [6.572, 4.59, 6.112], [0.334, 4.105, 6.124], [3.939, 6.345, 15.29], [9.38, 5.38, 18.71], [2.415, 8.268, 22.753], [0.652, 3.335, 24.568], [4.164, 7.154, 23.04], [5.91, 5.748, 22.554], [0.864, 1.765, 20.858], [4.112, 1.893, 20.93], [7.668, 0.528, 24.505], [5.717, 0.855, 20.44], [4.16, 3.339, 24.566], [0.659, 0.526, 24.511], [4.158, 1.904, 23.041], [0.578, 6.89, 20.872], [0.664, 7.152, 23.046], [9.691, 4.952, 20.616], [7.656, 3.338, 24.564], [8.763, 1.36, 18.234], [6.543, 8.483, 18.43], [8.064, 5.459, 16.718], [2.02, 3.236, 18.152], [9.407, 4.487, 24.141], [6.935, 4.258, 18.802], [4.697, 8.024, 19.244], [2.403, 0.491, 22.556], [9.859, 8.121, 19.631], [5.643, 5.925, 17.149], [8.537, 3.464, 17.813], [2.406, 4.486, 24.141], [2.397, 10.186, 20.436], [5.908, 3.019, 22.746], [2.354, 7.686, 17.255], [4.157, 5.778, 24.507], [0.654, 1.901, 23.039], [4.171, 8.587, 24.568], [7.406, 6.429, 18.498], [6.39, 7.649, 15.223], [5.909, 4.488, 24.135], [7.664, 8.587, 24.566], [5.915, 8.271, 22.744], [4.947, 4.711, 18.675], [9.28, 3.165, 19.827], [9.407, 5.747, 22.56], [2.41, 5.995, 20.383], [7.585, 1.531, 20.945], [9.417, 9.74, 24.137], [9.418, 8.269, 22.753], [5.763, 6.362, 19.693], [7.513, 2.752, 15.928], [2.656, 1.027, 19.116], [0.669, 8.584, 24.573], [2.996, 3.586, 15.334], [3.357, 2.18, 16.677], [9.437, 1.081, 20.198], [7.66, 1.903, 23.035], [5.917, 9.736, 24.136], [8.406, 6.857, 20.429], [8.556, 9.752, 19.65], [5.912, 0.495, 22.554], [7.655, 5.78, 24.513], [7.664, 7.154, 23.04], [4.161, 0.528, 24.509], [2.405, 3.015, 22.756], [9.413, 0.494, 22.55], [2.401, 5.743, 22.558], [0.443, 9.752, 20.271], [2.667, 8.727, 18.992], [3.824, 7.23, 20.982], [8.78, 7.802, 17.772], [0.658, 5.776, 24.518], [2.416, 9.737, 24.141], [4.584, 9.708, 20.421], [9.406, 3.022, 22.748], [2.35, 2.816, 19.865], [8.226, 8.725, 14.8], [8.843, 1.974, 13.779], [4.365, 8.161, 17.033], [2.408, 5.317, 14.919], [3.323, 6.229, 18.536], [7.691, 10.064, 17.879], [8.957, 4.086, 14.442], [10.032, 4.143, 16.511], [9.929, 6.153, 16.817], [7.308, 10.401, 16.005], [0.145, 6.06, 11.532], [5.014, 1.465, 15.532], [0.72, 10.297, 15.695], [9.741, 9.944, 16.716], [0.594, 7.294, 18.192], [1.491, 5.902, 16.406], [3.613, 4.312, 20.24], [0.568, 4.483, 13.83], [1.762, 6.614, 13.64], [9.605, 6.963, 15.221], [1.09, 4.363, 20.496], [6.275, 0.556, 18.529], [6.164, 2.448, 13.167], [6.689, 1.482, 14.787], [4.609, 2.886, 18.014]]}, "structure_after_r2SCAN": {"cell_angstrom": [10.5, 10.5, 30.0], "elements": "Si O Si O O O O O O Si O O Si O O O Si O O O Si O O O Si O O O O O Si O Si Si Si Si Si Si O O O O O Si Si O O O Si O O Si O Si Si O O Si O Si O O O O Si O O O O O Si O O O O Hf O O O O Hf O O Hf O Hf Hf O O O O O Hf O Hf O Hf O Hf Hf Hf O Hf O Hf O Hf O Hf O O Hf O O Hf O Hf O O O O O O Hf Hf Hf Hf O O O O Hf O O O O O O O O O Hf O O Nb Y O O Nb O Nb Y O Nb O O O Nb O O O O O O O O O O Nb O", "tags": "11010110011110111000000011111010111100011100100100101001100110111001000112222112122212121111211211121212221122211211221112111221122222221111221211111111111111111111111111", "positions_angstrom": [[1.254, 5.62, 12.59], [0.209, 1.277, 11.953], [9.562, 9.841, 6.714], [10.009, 10.236, 14.07], [8.583, 8.67, 6.106], [1.669, 9.018, 15.508], [2.515, 0.987, 16.273], [3.155, 3.699, 8.269], [9.185, 4.072, 6.009], [3.989, 5.426, 11.606], [3.199, 8.791, 10.541], [9.501, 1.814, 9.702], [7.235, 7.82, 9.978], [2.905, 9.26, 8.002], [1.304, 0.08, 9.898], [6.27, 0.609, 10.862], [2.762, 9.943, 9.482], [1.441, 1.63, 7.705], [7.373, 2.01, 6.189], [2.531, 6.176, 7.719], [7.741, 3.559, 6.64], [5.068, 5.57, 7.999], [2.299, 7.861, 5.778], [6.284, 1.317, 8.46], [5.322, 1.281, 9.756], [1.397, 2.718, 9.999], [8.271, 6.646, 10.324], [5.388, 4.7, 11.889], [0.707, 1.812, 14.539], [8.574, 0.166, 7.731], [5.259, 7.46, 15.912], [7.752, 3.458, 8.296], [4.505, 8.168, 11.265], [8.545, 3.156, 9.701], [6.023, 3.229, 11.625], [6.604, 9.973, 11.916], [7.122, 0.737, 7.204], [2.515, 6.272, 6.101], [0.587, 4.054, 7.724], [4.968, 2.677, 10.495], [7.212, 10.462, 13.316], [3.532, 5.597, 10.086], [2.121, 0.061, 5.801], [1.067, 1.28, 6.136], [9.215, 5.612, 11.142], [4.037, 5.784, 5.624], [10.129, 0.573, 5.801], [3.916, 0.573, 9.485], [3.575, 5.255, 8.553], [0.416, 9.106, 7.226], [8.585, 5.266, 12.558], [7.108, 8.424, 6.805], [9.484, 4.397, 10.104], [5.492, 5.781, 6.438], [1.964, 9.177, 6.676], [5.628, 7.639, 10.196], [5.194, 9.248, 12.234], [1.657, 3.068, 8.441], [7.347, 8.009, 8.364], [0.461, 1.424, 10.376], [7.446, 3.131, 10.883], [6.373, 9.893, 6.645], [4.14, 6.913, 12.19], [2.673, 4.763, 12.296], [10.12, 1.262, 13.458], [0.985, 2.749, 5.427], [1.237, 5.369, 5.553], [7.622, 8.965, 11.106], [6.233, 7.219, 6.172], [6.572, 4.59, 6.112], [0.334, 4.105, 6.124], [3.85, 6.841, 15.291], [9.497, 5.856, 18.479], [2.506, 8.815, 22.478], [0.743, 3.882, 24.294], [4.255, 7.702, 22.765], [6.0, 6.295, 22.279], [1.022, 2.294, 20.564], [4.037, 2.345, 20.694], [7.759, 1.075, 24.23], [5.796, 1.552, 20.016], [4.251, 3.886, 24.292], [0.749, 1.073, 24.236], [4.248, 2.451, 22.767], [0.692, 7.429, 20.62], [0.755, 7.699, 22.772], [9.814, 5.463, 20.369], [7.746, 3.885, 24.289], [8.841, 1.824, 18.058], [6.717, 8.906, 18.232], [8.178, 5.858, 16.513], [2.426, 3.888, 17.945], [9.497, 5.034, 23.867], [7.08, 4.784, 18.668], [4.837, 8.568, 19.012], [2.493, 1.038, 22.282], [10.086, 8.654, 19.323], [5.737, 6.282, 16.923], [8.614, 3.897, 17.657], [2.496, 5.034, 23.867], [2.577, 10.748, 20.114], [5.998, 3.566, 22.472], [2.527, 8.018, 16.966], [4.247, 6.326, 24.233], [0.744, 2.448, 22.765], [4.261, 9.134, 24.293], [7.535, 6.912, 18.283], [6.396, 7.96, 14.955], [6.0, 5.036, 23.861], [7.754, 9.134, 24.291], [6.005, 8.818, 22.47], [5.082, 5.172, 18.548], [9.434, 3.647, 19.623], [9.498, 6.294, 22.286], [2.526, 6.555, 20.124], [7.659, 2.061, 20.652], [9.508, 10.287, 23.862], [9.508, 8.816, 22.478], [5.86, 6.843, 19.452], [7.661, 3.1, 15.794], [2.752, 1.572, 18.716], [0.759, 9.131, 24.299], [3.376, 3.941, 15.4], [3.686, 2.479, 16.812], [9.561, 1.56, 19.98], [7.75, 2.45, 22.761], [6.007, 10.284, 23.862], [8.575, 7.396, 20.115], [8.704, 10.198, 19.502], [6.002, 1.042, 22.279], [7.746, 6.327, 24.239], [7.754, 7.701, 22.766], [4.251, 1.075, 24.235], [2.496, 3.562, 22.482], [9.503, 1.041, 22.275], [2.491, 6.29, 22.283], [0.618, 10.276, 20.037], [2.795, 9.202, 18.718], [3.93, 7.808, 20.721], [8.912, 8.285, 17.417], [0.749, 6.323, 24.244], [2.506, 10.284, 23.867], [4.734, 10.33, 20.078], [9.497, 3.569, 22.473], [2.524, 3.38, 19.7], [8.299, 8.882, 14.594], [8.805, 2.188, 13.63], [4.538, 8.621, 16.86], [2.518, 5.51, 14.866], [3.471, 6.655, 18.318], [7.938, 10.444, 17.713], [9.1, 4.302, 14.376], [10.138, 4.48, 16.398], [10.064, 6.518, 16.605], [7.675, 10.699, 15.813], [0.284, 6.101, 11.414], [5.296, 1.751, 15.622], [0.908, 10.716, 15.699], [10.222, 10.463, 17.062], [0.758, 7.685, 17.942], [1.575, 6.148, 16.291], [3.764, 4.873, 20.149], [0.737, 4.666, 13.818], [1.889, 6.788, 13.51], [9.742, 7.182, 14.949], [1.221, 4.906, 20.215], [6.453, 0.907, 18.25], [6.14, 2.567, 13.106], [6.871, 1.735, 14.706], [4.96, 3.097, 18.334]]}, "run_times": ["melt and quench of 2 cells with the learned potential PET-MAD, 64 runs (170 atoms): 3,307 to 7,091 s each on 4 vCPUs (AMD EPYC, Intel Xeon).", "r²SCAN relaxation, 127 runs (170 atoms): 112 to 1,051 s each on 16 vCPUs (AMD EPYC, Intel Xeon).", "HSE06 single point, 4 runs (170 atoms): 429 to 949 s each on 16 vCPUs (AMD EPYC, Intel Xeon)."]}